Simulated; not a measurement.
{"formula": "K4CdO3", "space_group": "Cc", "property": "effective masses", "method": {"name": "r²SCAN without spin–orbit coupling or phonons, as the bare bands' conductivity masses, averaged over each edge's carriers at 300 K", "program": "The DFT code and BoltzTraP2 26.3.1", "known_error": "We have no test on bands as narrow as its holes', whose masses depend strongly on the functional, and whose real carriers often hop as small polarons, while in our tests the electrons' masses of 12 semiconductors were 8% off HSE06's."}, "notes": ["A carrier's mass is the harmonic mean over directions.", "The distance to the next band is the least at one k-point, among the states within 0.1 eV of the edge.", "The remaining notes are on the crystal's structure and ground state.", "The gap of an oxide of Zn, Cd, In or tetravalent Sn in r²SCAN is often half the real one."], "values": {"electron_mass_mₑ": 0.5, "electron_masses_by_direction_mₑ": {"normal to the bc plane": 0.45, "along b": 0.52, "along c": 0.54}, "electron_density_of_states_mass_mₑ": 0.49, "effective_density_of_conduction_states_at_300_K_per_cm3": 8.6e+18, "conduction_bottom_at": "Γ", "distance_to_the_next_conduction_band_eV": 1.51, "hole_mass_mₑ": 7.8, "hole_masses_by_direction_mₑ": {"at 8° from [101]": 3.8, "at 9° from [10−1]": 14, "along b": 22}, "hole_density_of_states_mass_mₑ": 8.4, "effective_density_of_valence_states_at_300_K_per_cm3": 6.1e+20, "valence_top_at": "Γ", "distance_to_the_next_valence_band_eV": 0.03}, "structure": {"cell": {"a": 12.37, "b": 6.665, "c": 9.308, "beta": 113.63}, "sites": [["K", "4a", 0, 0.1595, 0], ["K", "4a", 0.0969, 0.331, 0.6824], ["K", "4a", 0.1944, 0.2176, 0.3987], ["K", "4a", 0.2717, 0.3419, 0.0823], ["Cd", "4a", 0.3694, 0.1421, 0.8002], ["O", "4a", 0.0369, 0.4933, 0.3962], ["O", "4a", 0.2056, 0.0021, 0.157], ["O", "4a", 0.3243, 0.4423, 0.839]], "relaxed_in": "r²SCAN", "starting_structure": "a calculated one from the Alexandria database"}, "ground_state": {"method": "r²SCAN", "program": "dft", "energy_above_hull_meV_per_atom": 39, "magnetic_order": "none"}, "run_times": {"this_property": ["r²SCAN single point with band energies, 5 runs (16 atoms, 30 k-points): from 7 s (bands at 55 k-points) to 90 s (bands at 320 k-points) on 16 vCPUs, summing to 3.0 min.", "BoltzTraP2, band interpolation and Boltzmann transport (16 atoms, 8 bands, 335 irreducible k-points): 5 s on 4 vCPUs (AMD EPYC).", "Together these used 48 vCPU-minutes."]}}